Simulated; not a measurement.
{"series": "CH3C(O)NC* → CH2C(O)NC* + H*, on the clean faces of conductors", "what_changes": "the face", "about": "These values are gathered from the members' own records, and the series may have further members that aren't given here. A pair of members is compared in the methods that have both. The methods disagree on it if two put it in opposite orders, each by more than any stated margin, and it's otherwise too close to tell if one is within that margin. Signs are counted likewise. A percentage is null where the mean size is within the margin. Agreement between methods doesn't show that they're right.", "quantities": [{"quantity": "the reaction's energy, in eV", "methods_and_checks": ["Plane-wave PAW DFT. rev-vdW-DF2 made the structures and vibrations, from starts that learned potentials proposed, and r²SCAN+rVV10, optB88-vdW and RPBE are single points on those structures. optB88-vdW is close kin to rev-vdW-DF2, so their agreement shows little, and RPBE has no dispersion, so it binds large fragments too weakly. A star marks what is adsorbed. Each fragment is alone in its cell on a clean face, where a film that grows is crowded and rough. Energies are electronic, with no zero-point energy unless they say so. Against 9 binding energies of H, O and small molecules on Ru, Rh and Ir, derived from measurements, the mean absolute error was 0.33 eV (29% of the mean size) in rev-vdW-DF2, 0.49 (43%) in r²SCAN+rVV10, 0.33 (29%) in optB88-vdW and 0.29 (25%) in RPBE. In rev-vdW-DF2, all of them were too strong. RPBE's error is mostly that of NH₃ and two alkanes, which it binds too weakly or not at all. In rev-vdW-DF2, 7 differences between them of over 0.2 eV (0.61 on average) were 25% off, and 100% had the right sign. So rev-vdW-DF2 missed our pass mark (0.2 eV and 25%, with differences under 50% off and 85% right in sign). Trends between faces are barely tested. No measured case had a halogen, a precursor or a large ligand, or was on Mo or a compound."], "members": [{"member": "Ni(111)", "rev-vdW-DF2": 0.71, "r²SCAN+rVV10": 0.55, "optB88-vdW": 0.81, "RPBE": 1.25}, {"member": "Ru(10-15)", "rev-vdW-DF2": -0.24, "r²SCAN+rVV10": -0.39, "optB88-vdW": -0.17, "RPBE": -0.08}], "agreement": {"margin": 0.05, "all methods but RPBE": {"on_each_member's_sign": {"agree": 2, "disagree": 0}, "on_each_pair's_order": {"agree": 1, "disagree": 0}}, "all methods": {"on_each_member's_sign": {"agree": 2, "disagree": 0}, "on_each_pair's_order": {"agree": 1, "disagree": 0}}, "r²SCAN+rVV10 against rev-vdW-DF2": {"on_each_member's_sign": {"agree": 2, "disagree": 0}, "on_each_pair's_order": {"agree": 1, "disagree": 0}, "mean_difference": -0.155, "mean_absolute_difference_as_percent_of_the_mean_size": 32.6, "mean_absolute_difference_in_changes_between_members_as_percent_of_their_mean_size": 1.1}, "optB88-vdW against rev-vdW-DF2": {"on_each_member's_sign": {"agree": 2, "disagree": 0}, "on_each_pair's_order": {"agree": 1, "disagree": 0}, "mean_difference": 0.085, "mean_absolute_difference_as_percent_of_the_mean_size": 17.9, "mean_absolute_difference_in_changes_between_members_as_percent_of_their_mean_size": 3.2}, "RPBE against rev-vdW-DF2": {"on_each_member's_sign": {"agree": 2, "disagree": 0}, "on_each_pair's_order": {"agree": 1, "disagree": 0}, "mean_difference": 0.35, "mean_absolute_difference_as_percent_of_the_mean_size": 73.7, "mean_absolute_difference_in_changes_between_members_as_percent_of_their_mean_size": 40.0}}}, {"quantity": "the barrier, as the rise from the reactants to the highest of them, the top and the products, in eV", "methods_and_checks": ["Plane-wave PAW DFT. rev-vdW-DF2 made the structures and vibrations, from starts that learned potentials proposed, and r²SCAN+rVV10, optB88-vdW and RPBE are single points on those structures. optB88-vdW is close kin to rev-vdW-DF2, so their agreement shows little, and RPBE has no dispersion, so it binds large fragments too weakly. A star marks what is adsorbed. Each fragment is alone in its cell on a clean face, where a film that grows is crowded and rough. Energies are electronic, with no zero-point energy unless they say so. Against 15 barriers of small molecules on Ru, Rh, Ir and NiAl, derived from measurements (three are those of functionals that match molecular beams, one of them RPBE), the mean absolute error was 0.41 eV (46% of the mean size) in rev-vdW-DF2, 0.50 (55%) in r²SCAN+rVV10, 0.35 (39%) in optB88-vdW and 0.16 (18%) in RPBE. On average rev-vdW-DF2 put the 7 from the gas 0.56 eV (77%) too low, the 5 splittings on the surface 0.29 eV (31%) too low and the 3 recombinations 0.28 eV (22%) too high. In rev-vdW-DF2, 29 differences between them of over 0.2 eV (0.87 on average) were 58% off, and 86% had the right sign. So rev-vdW-DF2 missed our pass mark (0.2 eV and 25%, with differences under 50% off and 85% right in sign). RPBE met it. Trends between faces are barely tested. No measured case had a halogen, a precursor or a large ligand, or was on Mo or a silicide."], "members": [{"member": "Ni(111)", "rev-vdW-DF2": 1.35, "r²SCAN+rVV10": 1.29, "optB88-vdW": 1.48, "RPBE": 1.87}, {"member": "Ru(10-15)", "rev-vdW-DF2": 0.44, "r²SCAN+rVV10": 0.34, "optB88-vdW": 0.55, "RPBE": 0.61}], "agreement": {"margin": 0.05, "all methods but RPBE": {"on_each_member's_sign": {"agree": 2, "disagree": 0}, "on_each_pair's_order": {"agree": 1, "disagree": 0}}, "all methods": {"on_each_member's_sign": {"agree": 2, "disagree": 0}, "on_each_pair's_order": {"agree": 1, "disagree": 0}}, "r²SCAN+rVV10 against rev-vdW-DF2": {"on_each_member's_sign": {"agree": 2, "disagree": 0}, "on_each_pair's_order": {"agree": 1, "disagree": 0}, "mean_difference": -0.08, "mean_absolute_difference_as_percent_of_the_mean_size": 8.9, "mean_absolute_difference_in_changes_between_members_as_percent_of_their_mean_size": 4.4}, "optB88-vdW against rev-vdW-DF2": {"on_each_member's_sign": {"agree": 2, "disagree": 0}, "on_each_pair's_order": {"agree": 1, "disagree": 0}, "mean_difference": 0.12, "mean_absolute_difference_as_percent_of_the_mean_size": 13.4, "mean_absolute_difference_in_changes_between_members_as_percent_of_their_mean_size": 2.2}, "RPBE against rev-vdW-DF2": {"on_each_member's_sign": {"agree": 2, "disagree": 0}, "on_each_pair's_order": {"agree": 1, "disagree": 0}, "mean_difference": 0.345, "mean_absolute_difference_as_percent_of_the_mean_size": 38.5, "mean_absolute_difference_in_changes_between_members_as_percent_of_their_mean_size": 38.5}}}]}